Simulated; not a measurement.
{"formula": "SrRhIr", "space_group": "Imma", "property": "Mössbauer parameters", "of": {"nucleus": "193Ir"}, "method": {"name": "r²SCAN", "program": "dft", "known_error": "These runs use's own PAW data, which differ from the ground state's."}, "notes": ["Spin–orbit coupling is left out, which can move the gradients at and beside Ir. In our tests it moved some heavy elements' by next to nothing, and Bi's in Bi₂Se₃ by over half."], "structure": {"cell": {"a": 5.288, "b": 5.53, "c": 7.788}, "sites": [["Sr", "4e", 0, 0.25, 0.6239], ["Rh", "4a", 0, 0, 0], ["Ir", "4c", 0.25, 0.25, 0.25]], "relaxed_in": "r²SCAN", "starting_structure": "a calculated one from the Alexandria database"}, "values": {"sites": {"Ir": {"isomer_shift_mm_per_s": 1.6, "quadrupole_splitting_mm_per_s": -1.93, "Vzz_1e21_V_per_m2": -12.4, "asymmetry": 0.2, "Vzz_axis": "at 47° to its shortest bond (to Ir)"}}}, "ground_state": {"method": "r²SCAN", "program": "dft", "energy_above_hull_meV_per_atom": 16, "magnetic_order": "none"}, "notes_on_the_results": {"notes": ["The parameters are for atoms at rest. Velocities are for the γ ray of 73 keV. The splitting has the sign of eQVzz, for the ground level's tabulated quadrupole moment Q of +751 mb (Stone, IAEA, INDC(NDS)-0833, 2021).", "By Löwdin's projections in the DFT code, Ir's d orbitals hold 7.95 electrons, and dxy + dx²−y² − (dxz + dyz)/2 − dz² is +0.30, with z along the axis of Vzz. These counts move charge from anions to cations, so they compare only between sites with like neighbours, and to about 0.03 electron. A positive imbalance makes Vzz more positive, but uneven p orbitals, which aren't counted, often outweigh it.", "The isomer shift is against Ir metal, from the density at the nucleus by a straight line that is fitted to the measured shifts of 7 sites. So few sites make the known error itself unsure, and five of them are complex ions, which we calculated in salts of our own choice."]}, "run_times": {"this_property": ["r²SCAN single point with electric field gradients (6 atoms, 3,456 k-points): 4.7 min on 4 vCPUs (Intel Xeon).", "r²SCAN single point with electric field gradients on a coarser k-mesh as a check (6 atoms, 1,536 k-points): 29 s on 4 vCPUs (Intel Xeon).", "r²SCAN single point (6 atoms, 10×10×10 k-mesh): 35 s on 4 vCPUs (AMD EPYC).", "Together these used 23 vCPU-minutes."]}}